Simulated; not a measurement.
{"formula": "Yb2CuGe4O12", "space_group": "P-1", "property": "magnetic ground state among collinear orders", "method": {"name": "r²SCAN+U (U = 3 eV on Cu)", "program": "dft", "known_error": "It can choose the wrong order, or give one to a crystal that really has none, and on three antiferromagnets of divalent Cu in our tests, r²SCAN with a U made the strongest coupling 1.3 to 1.9 times the measured one."}, "notes": ["The moments are spins alone, and a site's is that within a sphere whose radius is about 0.4 of its atom's shortest bond.", "A label such as O1 counts that element's sites, in the structure's order.", "The values with spin–orbit coupling rest on a further run, with no atom moved and the spins started along c. All the others leave it out.", "r²SCAN binds trivalent Yb too weakly, by about 0.6 eV for each Yb atom beyond its usual error, and divalent YbCl₂ by 0.4, in our tests against measurement. It also puts Yb's filled 4f levels too high, which narrows the gap of a compound of divalent Yb or closes it.", "Beside the open 4f shell of trivalent Ce, Eu or Yb, the gap in r²SCAN+U usually opens at the 4f levels, and was 4 to 8 times too narrow in our tests on five oxides.", "With spin–orbit coupling a gap in r²SCAN+U is usually too narrow, so it needn't be nearer the real one than the gap without."], "caution": "Some of these results are doubtful; see the notes after them.", "values": {"magnetic_order": "antiferromagnetic", "kind_of_order_is_decided_in_this_method": true, "net_moment_μB_per_formula_unit": 0.0, "site_moments_μB": {"Yb": [0.95, -0.95], "Cu": [0.74, -0.74], "O1": [0.05, -0.05], "O3": [0.04, -0.04]}, "with_spin_orbit": {"sizes_of_spin_moments_μB": {"Yb": 0.87, "Cu": 0.74}}, "without_it_on_the_same_k_points": {"sizes_of_spin_moments_μB": {"Yb": 0.95, "Cu": 0.74}}, "list_of_orders": [{"order": "the ground state's order (spins opposed in none of the Cu–Cu pairs at 4.92 Å, none at 7.12 Å, all of the Yb–Yb pairs at 3.59 Å and all of the Cu–Yb pairs at 3.25 Å)", "energy_meV_per_magnetic_atom": -4.4}, {"order": "spins opposed in all of the Cu–Cu pairs at 4.92 Å, none at 7.12 Å, none of the Yb–Yb pairs at 3.59 Å and all of the Cu–Yb pairs at 3.25 Å", "energy_meV_per_magnetic_atom": -4.2}, {"order": "spins opposed in none of the Cu–Cu pairs at 4.92 Å, all at 7.12 Å, none of the Yb–Yb pairs at 3.59 Å and all of the Cu–Yb pairs at 3.25 Å", "energy_meV_per_magnetic_atom": -4.2}, {"order": "Cu opposed to Yb (spins opposed in none of the Cu–Cu pairs at 4.92 Å, none at 7.12 Å, none of the Yb–Yb pairs at 3.59 Å and all of the Cu–Yb pairs at 3.25 Å)", "energy_meV_per_magnetic_atom": 0}]}, "structure": {"cell": {"a": 4.919, "b": 7.117, "c": 7.875, "alpha": 66.57, "beta": 87.01, "gamma": 77.33}, "sites": [["Yb", "2i", 0.0442, 0.7708, 0.4497], ["Cu", "1a", 0, 0, 0], ["Ge", "2i", 0.4165, 0.3817, 0.7938], ["Ge", "2i", 0.4579, 0.1658, 0.224], ["O", "2i", 0.2504, 0.0106, 0.7966], ["O", "2i", 0.2103, 0.4252, 0.6053], ["O", "2i", 0.2557, 0.7754, 0.1948], ["O", "2i", 0.2638, 0.3012, 0.0107], ["O", "2i", 0.2232, 0.066, 0.3905], ["O", "2i", 0.4136, 0.6558, 0.7133]], "relaxed_in": "r²SCAN+U (U = 3 eV on Cu)", "starting_structure": "a calculated one from the Materials Project"}, "ground_state": {"method": "r²SCAN+U", "program": "dft", "energy_above_hull_meV_per_atom": 41}, "notes_on_the_results": {"notes": ["By their coarse meshes of k-points, the list's energies can be several meV off.", "Cu spins are parallel out to 7.71 Å, and opposed in all of the Cu–Cu pairs at 7.88 Å and in all at 8.25 Å. Yb spins are opposed in all of the Yb–Yb pairs at 3.59 Å and in all at 3.73 Å.", "This is the lowest state found from 18 collinear starts. The list's distances and energies, per Yb or Cu atom, are from rougher runs with fewer k-points, on the structure relaxed from parallel spins. With the full k-points, this state lies 4.1 meV per Yb or Cu atom below the state that parallel spins led to. Some spins of a parallel start turned over by themselves, so there is no relaxed parallel state to compare with. Relaxing the crystal in its magnetic order failed or led to another order, so its structure is not its own minimum. The list leaves out further states, from −2.2 up.", "The electrons with a U may settle in several states, and this is the lowest that a search found in this cell.", "The ground state's band edges weren't searched for again with spin–orbit coupling, so its gap with that may be too wide."]}}